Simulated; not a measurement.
{"what": "Modifying a surface, as before an etch: OH replaced by Cl, on a rearranged form of hydroxylated hexagonal La₂O₃(0001), with OH", "coverage": "1 exchange in the cell, which is 0.8 per nm², or 1/9 for each (1×1) cell of the unreconstructed face", "series": "The coverage changes, through 1, 3, 6, 9 and 12 in the cell.", "method": "Plane-wave PAW DFT in our DFT code, with a smooth cutoff centred on 570 eV, a Γ-centred 2×2 mesh, a dipole correction, and Gaussian smearing of 0.02 eV, extrapolated to zero. Slabs and gases were relaxed in r²SCAN+rVV10. RPBE, rev-vdW-DF2 and HSE06 are single points on the r²SCAN+rVV10 structures and lattice, and of those only rev-vdW-DF2 has dispersion. The cell keeps the untreated lattice, so a modified layer can be strained. Energies have no zero-point, thermal or spin–orbit terms, and none is a barrier. Each slab's energy had a search for lower electronic states, spin-polarised ones included (a lighter one in HSE06). Each gas is the lowest of a few shapes, in each functional's own lowest spin, which needn't be the measured ground state.", "starting_surface": "La₃₆H₁₂O₆₀, over 120.3 Å². The slab was cut from the bulk crystal, with 2 layers of five planes, of which the lowest is held. Water was split on it, at places that were sought with the learned potential PET-MAD and ranked in r²SCAN+rVV10. Its top layer is an oxyhydroxide, with one OH in twelve buried. Its back is bare and relaxed. The ending has many forms. This is the lowest that a search found in this cell, and an adsorbate may bring about a lower one. All that, and any count in its name, describes the surface as it was first made. A further search with nothing added, on learned potentials and then in DFT, found a rearranged form, which is the start here. Its energy against the first, in eV a cell, is -0.18 in r²SCAN+rVV10, +0.01 in RPBE and -0.14 in rev-vdW-DF2. Back bonds broken: none. New ones: none. A real surface needn't have this form.", "search": "Basin hopping with short anneals, on the learned potentials PET-MAD-XS and PET-MAD-S (1.6), which have no spin, tried 5,589 structures, with the added atoms on the surface, in its bonds and beneath it. The lowest from a search that began on the surface as it was first made was a start and a candidate too. The lowest structures with other added elements were also tried here, first on a learned potential. The surface's own atoms could move, but none was added or lost beyond the exchange, which fixes only the net composition. A structure didn't count if a molecule had come off (but for a hydride that hydrogen bonds hold), if two like added atoms had bonded, if one lay among the held atoms, or if it stood over 6 Å above the starting top. DFT calculated 18 of them and relaxed 17, with PET-MAD-S choosing the optimiser's steps. The lowest in this cell needn't be the real surface's form, nor one that it can reach.", "known_errors": "This surface's values haven't been checked against measurements. On elemental metals, r²SCAN+rVV10 overbound 14 measured adatoms by a mean 12% of their bonds (0.41 eV), and RPBE erred by 5%. Against nine measured enthalpies of reactions among main-group gases, the bare electronic energies were off by a mean 2% (0.16 eV) in r²SCAN+rVV10, 8% in RPBE, 5% in rev-vdW-DF2 and 2% in HSE06. Against four of tungsten's fluorides, which also lack spin–orbit coupling, r²SCAN+rVV10 overbound by a mean 7% (0.9 eV). Removal energies haven't been checked against measurements, and aren't etch rates. They can jump by several eV between coverages, with how well the hole heals. Of about 1,600 whose remaining atoms another calculation also reached, a fifth were over 10% lower with the rest in its lowest known form. RPBE's removal energies can be far below the others'. In one test each on Si, TiN and HfO₂, relaxing the slabs in RPBE at its own volume raised them by 1, 5 and 19% (up to 0.65 eV), which closed under a fifth of that difference. A second search, twice as hard and from another seed, ended over 0.05 eV a cell above or below the first in 3 of 78 plain overlayers, and in 33 of 76 rebuilt layers. Those 33 differed by a median 3% of the mean reaction energy (0.04 eV), and four by over 10%. On the same structures and one k-point, VASP differed from our DFT code by a mean 0.7% in both 173 reaction energies (0.01 eV) and 100 removal energies (0.03 eV).", "lowest_structure_in_r²SCAN+rVV10": "The added atoms lie on the surface, and break none of its back bonds. New bonds among the surface's own atoms: 1 La–O. These changes count from a shifted, turned or mirrored copy of the starting surface, which is nearer to this structure.", "reaction_energies_eV (negative is downhill)": [{"reaction": "OH(surface) + HCl(g) → Cl(surface) + H₂O(g)", "mean_from_the_starting_surface": {"r²SCAN+rVV10": -1.46, "RPBE": -1.04, "rev-vdW-DF2": -1.31, "HSE06": -1.39}, "methods_on_its_sign": "they agree"}, {"reaction": "OH(surface) + 1/2 Cl₂(g) → Cl(surface) + 1/2 O₂(g) + 1/2 H₂(g)", "mean_from_the_starting_surface": {"r²SCAN+rVV10": 0.07, "RPBE": 0.42, "rev-vdW-DF2": 0.26, "HSE06": 0.25}, "methods_on_its_sign": "they agree"}], "the_modified_layer": {"about": "All in r²SCAN+rVV10, as means over each group. For the surface's own atoms, two numbers are the values before and after the modification. Bonds are judged by distance. A back bond joins two of the starting surface's atoms, other than H and terminal groups, and counts as broken once it's 25% longer or another atom has gone into it. ICOHP (more negative for a stronger covalent bond, and not a bond energy) and the bond order ICOBI come from our DFT code's own, still provisional projection, and compare only between bonds of the same elements. Bader's charges are left out where their basins are in doubt. Löwdin's depend on the projection, and show only trends. An H on an anion can lie near enough to La to count as bonded to it, here and in the removals, which is only a contact.", "added_atoms": [{"atoms": "1 Cl, bonded to 3 La", "height_over_those_Å": 2.02, "Bader_charge_e": -0.81, "Löwdin_charge_e": -0.47, "Cl–La": {"length_Å": 3.162, "range_Å": [3.1, 3.22], "ICOHP_eV": -1.71, "ICOBI": 0.27}}], "lowest_and_highest_added_atom_over_the_starting_top_Å": [-0.41, -0.41], "mean_distance_to_the_nearest_like_added_atom_Å": {"Cl": 11.79}, "the_surface's_atoms": [{"atoms": "3 La, bonded to 1 Cl of the added atoms", "rise_Å": -0.09, "Bader_charge_e": [2.17, 2.14], "change_of_Löwdin_charge_e": -0.06, "back_bonds_an_atom": {"before": 6.7, "kept": 5.7, "lost_in_the_exchange": 1.0, "new": {"O": 0.7}}, "kept_back_bonds": {"to": "O", "length_Å": [2.511, 2.489], "ICOHP_eV": [-3.16, -3.27], "ICOBI": [0.435, 0.452]}}], "broken_back_bonds_in_the_cell": 0}, "levels_eV": {"about": "The edges are the highest filled and lowest empty levels on the mesh, from the vacuum over the top face. The whole slab's are often states of its untreated back, so the upper half's take only levels with a third or more of their weight above about the starting slab's middle, and can jump by 1 eV or more as a level crosses that share. They are a thin slab's, which may be surface states, and aren't the bulk's ionisation energy or electron affinity.", "edges": {"r²SCAN+rVV10": {"before": {"whole_slab": [-4.64, -0.8], "upper_half": [-4.64, -0.8]}, "after": {"whole_slab": [-4.94, -0.93], "upper_half": [-4.94, -0.93]}}, "HSE06": {"before": {"whole_slab": [-5.26, -0.8], "upper_half": [-5.26, -0.8]}, "after": {"whole_slab": [-5.55, -0.9], "upper_half": [-5.55, -0.9]}}}, "rise_of_the_vacuum_level_over_the_held_atoms'_potential": {"r²SCAN+rVV10": 0.26, "RPBE": 0.27, "rev-vdW-DF2": 0.26, "HSE06": 0.26}}, "other_structures": {"others_that_r²SCAN+rVV10_relaxed_to_within_0.01_to_0.2_eV_a_cell": 1, "some_with_other_sites_or_bonds (which needn't be the next lowest)": [{"r²SCAN+rVV10_energy_above_this_one_eV_a_cell": 0.26, "added_atoms": "1 Cl bonded to 2 La. Broken bonds of the surface's own: 0. New ones: 2."}, {"r²SCAN+rVV10_energy_above_this_one_eV_a_cell": 0.38, "added_atoms": "1 Cl bonded to 3 La. Broken bonds of the surface's own: 1. New ones: 4."}]}, "structure": {"about": "Relaxed in r²SCAN+rVV10, in Cartesian Å, and without its 66 deepest atoms.", "cell": [[11.786, 0.0, 0.0], [-5.893, 10.207, 0.0], [0.0, 0.0, 32.0]], "added": ["Cl -0.01 6.93 13.87"], "others": ["H 1.91 3.81 14.33", "H -1.83 3.67 14.28", "H 3.72 6.74 14.25", "H -1.55 9.82 14.17", "H 1.12 9.46 14.14", "H -3.69 6.81 14.13", "H 4.35 2.38 13.69", "H 4.05 9.26 13.65", "H 7.69 2.18 13.57", "O 1.58 9.92 13.42", "O 1.92 3.62 13.39", "O -1.79 3.60 13.33", "O 3.86 6.69 13.31", "O -1.81 10.04 13.27", "O -3.87 6.76 13.18", "O 4.45 9.41 12.79", "O 4.48 2.56 12.76", "O 7.61 2.43 12.64", "La 0.05 4.48 11.96", "La 2.30 1.37 11.92", "La 3.71 4.72 11.88", "La 2.13 8.07 11.84", "La 8.17 4.68 11.81", "La 5.92 7.66 11.81", "La 9.78 1.35 11.80", "La -2.14 8.09 11.76", "La 5.95 0.82 11.75", "O -4.25 9.37 11.50", "O 0.13 2.18 11.41", "O 5.92 5.22 11.37", "O -1.64 5.88 11.15", "O 1.69 5.89 11.14", "O 0.03 8.64 11.04", "H 5.93 3.68 10.74", "H -5.54 10.03 10.73", "O 2.56 3.25 10.40", "O 8.15 0.18 10.40", "O 3.96 0.36 10.33", "O 4.07 7.20 10.32", "O 9.43 3.24 10.29"]}, "run_times": ["r²SCAN+rVV10 relaxation of the starting surface in our DFT code, with other functionals' single points, 2 runs (108 atoms): 783 to 1,994 s each on 16 vCPUs (AMD EPYC, Intel Xeon).", "r²SCAN+rVV10 relaxations of a gas in our DFT code, with other functionals' single points, 5 runs (2 to 3 atoms): 29 to 800 s each on 8 vCPUs (AMD EPYC).", "r²SCAN+rVV10 relaxations with the treatment undone, in our DFT code (108 atoms): 368 s on 16 vCPUs (Intel Xeon 6975P-C).", "HSE06 single points in our DFT code, from r²SCAN+rVV10's states, 2 runs (107 to 108 atoms): 1,208 to 2,004 s each on 32 vCPUs (AMD EPYC 9755, Intel Xeon).", "basin hopping on the learned potentials PET-MAD-XS and PET-MAD-S (1.6), 3 runs (107 atoms): 1,126 to 1,957 s each on 16 vCPUs (AMD EPYC, Intel Xeon).", "r²SCAN+rVV10 relaxations of a coverage's candidates in our DFT code, with other functionals' single points (107 atoms): 7,532 s on 16 vCPUs (AMD EPYC).", "relaxations with a learned potential, and not DFT (107 atoms): 1 s on one shared H100.", "a look for atoms to remove, on the learned potential PET-MAD-S (1.6): 2 s on 16 vCPUs (Intel Xeon)."]}